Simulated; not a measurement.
{"formula": "Cu3Al", "space_group": "Pnma", "property": "orbital make-up of the electronic states", "method": {"name": "r²SCAN, with Löwdin's projections of the states", "program": "our DFT code", "known_error": "In our tests on 61 crystals, our DFT code and VASP agreed within 0.05 eV on a centre and 1 point on a share nine times in ten, but another choice of orbitals often changes a share by 10 to 60% of itself, and typically moves a centre by 0.1 eV, or by 0.3 for an early metal's d and 0.7 for a metal's p."}, "notes": ["Our DFT code projects the states on free atoms' orbitals, made orthogonal by Löwdin's method, and our own script averages over energy, so counts and shares are approximate.", "A shell's centre is the mean energy of the middle 80% of its filled states, over all its element's atoms, and its marks are the means around their 10% and 90% points. Its count includes its share of the bonds, so a formally empty shell has one too.", "Energies are from the Fermi level, and states are counted down to −12 eV, or −17 for Al 3p. A shell may have gaps between its marks, so its centre is a mean and needn't be a level. Weight in a distant band can pull a mark far out, and the centre too.", "Densities of states are of both spins, and are converged to about 5%, except beside narrow peaks and in dips. Those at the Fermi level are averaged over about 0.1 eV, so beside a steep edge they take in its tail."], "caution": "Some of these results are doubtful; see the notes after them.", "values": {"filled_shells": {"Cu 3d": {"electrons_per_atom": 9.8, "centre_eV": -3.43, "lower_mark_eV": -4.8, "upper_mark_eV": -2.2}, "Al 3p": {"electrons_per_atom": 2.8, "centre_eV": -4.21, "lower_mark_eV": -7.8, "upper_mark_eV": -0.7}}, "states_at_the_fermi_level_per_eV_per_atom": 0.3, "mean_states_per_eV_per_atom_in_ranges_from_the_fermi_level": {"−1.5 to 0 eV": 0.34, "−0.3 to 0 eV": 0.29, "0 to 0.3 eV": 0.27, "0 to 1.5 eV": 0.24}, "shares_at_the_fermi_level_percent": {"Al 3p": 33, "Cu 3d": 24, "the rest": 43}, "states_at_the_fermi_level_per_eV_per_atom_of_its_element": {"Cu 3d": 0.099, "Al 3p": 0.4}}, "structure": {"cell": {"a": 4.583, "b": 8.305, "c": 5.108}, "sites": [["Cu", "4c", 0.0727, 0.25, 0.1131], ["Cu", "8d", 0.2488, 0.0001, 0.8648], ["Al", "4c", 0.0674, 0.25, 0.604]], "relaxed_in": "r²SCAN", "starting_structure": "a calculated one from the Alexandria database"}, "ground_state": {"method": "r²SCAN", "program": "our DFT code", "energy_above_hull_meV_per_atom": 43, "magnetic_order": "none"}, "notes_on_the_results": {"notes": ["Within 1.5 eV of the Fermi level the density of states, per eV and atom and averaged over about 0.1 eV, is highest (0.42) at −1.20 eV. Within 1.5 eV of the Fermi level it is lowest (0.19) at the upper end of that range.", "The rest of the states lies in shells that aren't named, such as most elements' outer s, or in no orbital, as between the atoms. At the Fermi level it is so large that the named shells are a poor description. Most metals' empty p shells aren't projected on, so their neighbours' counts and shares take in part of that weight.", "The remaining notes are on the crystal's structure and ground state.", "The crystal lies 43 meV per atom above another structure of this formula, one from the Materials Project in space group Pmmn."]}, "run_times": {"this_property": ["Our DFT code, r²SCAN single point with density of states (16 atoms, 280 k-points, 1,456-point k-mesh for the density of states): 45 s on 16 vCPUs (AMD EPYC)."]}}